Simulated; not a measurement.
{"formula": "Na2Li2TiSe4", "space_group": "I-42m", "property": "orbital make-up of the electronic states", "method": {"name": "r²SCAN+rVV10, with Löwdin's projections of the states", "program": "our DFT code", "known_error": "In our tests on 61 crystals, our DFT code and VASP agreed within 0.05 eV on a centre and 1 point on a share nine times in ten, but another choice of orbitals often changes a share by 10 to 60% of itself, and typically moves a centre by 0.1 eV, or by 0.3 for an early metal's d and 0.7 for a metal's p."}, "notes": ["Our DFT code projects the states on free atoms' orbitals, made orthogonal by Löwdin's method, and our own script averages over energy, so counts and shares are approximate.", "A shell's centre is the mean energy of the middle 80% of its filled states, over all its element's atoms, and its marks are the means around their 10% and 90% points. Its count includes its share of the bonds, so a formally empty shell has one too.", "Energies are from the valence-band top, and states are counted down to −17 eV. A shell may have gaps between its marks, so its centre is a mean and needn't be a level. Weight in a distant band can pull a mark far out, and the centre too.", "The shares of the highest filled and the lowest empty state are means over any states that are degenerate with them. Those within 0.3 eV can differ, since a flatter band nearby can outweigh that state.", "The rest of the states lies in shells that aren't named, such as most elements' outer s, or in no orbital, as between the atoms. Most metals' empty p shells aren't projected on, so their neighbours' counts and shares take in part of that weight.", "These states are calculated without spin–orbit coupling, which would split Se 4p.", "The remaining notes are on the crystal's structure and ground state.", "The gap in r²SCAN+rVV10 is typically 20 to 30% too narrow, by our tests."], "structure": {"cell": {"a": 6.272, "c": 12.434}, "sites": [["Na", "4e", 0, 0, 0.2815], ["Li", "4c", 0, 0.5, 0], ["Ti", "2a", 0, 0, 0], ["Se", "8i", 0.2214, 0.2214, 0.1072]], "relaxed_in": "r²SCAN+rVV10", "starting_structure": "a calculated one, made by putting other elements into a structure from the Materials Project or the Crystallography Open Database and relaxing it with the learned potential PET-OMat"}, "values": {"filled_shells": {"Ti 3d": {"electrons_per_atom": 2.7, "centre_eV": -1.55, "lower_mark_eV": null, "upper_mark_eV": -1.2}, "Se 4p": {"electrons_per_atom": 5.0, "centre_eV": -1.29, "lower_mark_eV": -2.2, "upper_mark_eV": -0.2}}, "shares_within_0.3_eV_of_the_valence_band_top_percent": {"Se 4p": 98, "the rest": 1}, "shares_within_0.3_eV_of_the_conduction_band_bottom_percent": {"Ti 3d": 75, "Se 4p": 16, "the rest": 8}, "shares_of_the_highest_filled_state_percent": {"Se 4p": 99, "the rest": 1}, "shares_of_the_lowest_empty_state_percent": {"Ti 3d": 74, "Se 4p": 11, "the rest": 15}}, "ground_state": {"method": "r²SCAN+rVV10", "program": "our DFT code", "energy_above_hull_meV_per_atom": 45, "magnetic_order": "none"}, "notes_on_the_results": {"notes": ["Part of Ti 3d lies far down, among the s bands, which pull its lower mark down to −4.6 eV, so that isn't given as a value."]}, "run_times": {"this_property": ["Our DFT code, r²SCAN+rVV10 single point with density of states (9 atoms, 5×5×5 k-mesh, 10×10×10 k-mesh for the density of states): 27 s on 16 vCPUs (Intel Xeon)."]}}